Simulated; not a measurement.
{"material": "amorphous B₅₈N₃₅C₇ at 3.240 g/cm³", "family": "covalent amorphous films", "design": {"base": "B", "second": "N", "second_percent": 35, "third": "C", "third_percent": 7, "fourth": null, "fourth_percent": 0, "packing": 98}, "nominal_atomic_percent": {"B": 58.0, "C": 7.0, "N": 35.0}, "method": "Learned potentials (NEPs) cooled 6 melts of about 100 atoms (starting temperature 4600 to 5800 K) at 10 to 160 K/ps, at the design's density. Of several coolings of each, the amorphous one of lowest energy was annealed by the learned potential PET-MAD. The amorphous ones were 5 from NEP89. r²SCAN+rVV10 then relaxed each glass's atoms at 0 K. Springs hindered gas molecules from forming while it was hot, and where there is Si they also hinder any O from bonding to C or H. The density is an input. So fast a quench leaves far more dangling bonds than a real film has, and the composition may really crystallise or unmix. VASP then calculated the cells in r²SCAN+rVV10 at one k-point, without spin. A cell counts as relaxed if no force is over 0.15 eV/Å. A learned potential proposes how the ions follow a strain or a field, and directions in which it slides are pinned. That can leave one cell's modulus a fifth too high. The moduli are Voigt's averages, an upper bound. Neighbours are counted within 0.4 Å of the sum of their covalent radii but not across four-membered rings, and their means are over the atoms other than hydrogen. The mean bond length averages each kind of bond's median, and leaves out bonds to hydrogen. The formation energy is from the elements' crystals and molecules, whose runs had their own cutoff and k-meshes, with no correction. The electrons' responses are plain r²SCAN's. The spectrum is of independent electrons on a finer mesh, with the empty bands raised by HSE06's shift. The index is at 633 nm, from ε∞ in a finite field, with that spectrum's dispersion. A defect's absorption can pull a cell's index below √ε∞.", "check_against_measurements": {"summary": "Against measurements on deposited films, at their measured densities, this method's mean error, and its root-mean-square error in a change, were: Young's modulus 15% high and 31% (9 cases, and 4 with no value); index 31% high and 76% (10 cases, and 7 with no value); dielectric constant κ 4% low and 23% (13 cases, and 1 with no value). Over amorphous materials of all sorts, they were 1% high and 2% for 50 bond lengths, and 1% high and 13% for 53 coordination numbers. The index did no better than predicting no change. No formation energy or thermal conductivity was compared.", "properties": {"Young's modulus": {"bar": "missed, with an error in a change of 31%, against a bar of 22% and 143% for predicting no change", "least_change_taken_as_resolved": "37%"}, "dielectric constant κ": {"bar": "missed, with an error in a change of 23%, against a bar of 15% and 40% for predicting no change", "least_change_taken_as_resolved": "27%"}, "mean bond length": {"bar": "missed, with an error in a change of 2.7% among films, against a bar of 2% and 22% for predicting no change", "least_change_taken_as_resolved": "4%"}, "mean coordination number": {"bar": "missed, with an error in a change of 13% (15% among films), against a bar of 10% and 69% for predicting no change", "least_change_taken_as_resolved": "17%"}}, "failed": {"refractive index": "an error in a change of 76%, against a bar of 3.5% and 18% for predicting no change"}}, "caution": "Some of these results are doubtful; see the notes after them.", "density_g_per_cm3": {"mean": 3.24, "standard_error": 0.0, "cells": 5}, "youngs_modulus_gpa": {"mean": 620.805, "standard_error": 14.676, "cells": 4}, "refractive_index": {"mean": 2.762, "standard_error": 0.102, "cells": 2}, "mean_coordination": {"mean": 4.164, "standard_error": 0.031, "cells": 5}, "mean_bond_length_angstrom": {"mean": 1.582, "standard_error": 0.004, "cells": 5}, "formation_energy_ev_per_atom": {"mean": -0.475, "standard_error": 0.021, "cells": 5}, "pressure_gpa": {"mean": 26.075, "standard_error": 1.741, "cells": 5}, "reuss_lower_bound_on_youngs_modulus_gpa": 598.786, "neighbours": {"B": {"B": {"number": 1.45, "median_distance_angstrom": 1.764}, "C": {"number": 0.505, "median_distance_angstrom": 1.574}, "N": {"number": 2.34, "median_distance_angstrom": 1.527}}, "C": {"B": {"number": 4.2, "median_distance_angstrom": 1.574}, "C": {"number": 0.114, "median_distance_angstrom": 1.574}, "N": {"number": 0.057, "median_distance_angstrom": 1.495}}, "N": {"B": {"number": 3.891, "median_distance_angstrom": 1.527}}}, "notes_on_the_results": {"remarks": ["1 of the 6 melts ended with crystallites or stacked layers, and is left out.", "Cell 1 gave no ions' response. The learned potential, which proposes the ions' moves, kept sliding into other minima.", "Cell 1 gave no elastic constants. The learned potential, which proposes the ions' moves, kept sliding into other minima.", "Cell 2 gave no response to a field. Its ε∞ was very uneven or far too large, as a level in the gap can make it, and is left out.", "Cell 4 gave no response to a field. The electrons didn't reach self-consistency.", "HSE06's highest filled and lowest empty levels at Γ, which may be a defect's, lie 2.00, 1.58, 1.77, 1.09 eV apart in the cells. It puts the six levels on each side of the gap 0.72 eV further apart, on average, than r²SCAN does.", "The cells' own indices are 2.863, 2.659.", "These cells' mean spectrum absorbs at the index's wavelength (α is about 20,000 cm⁻¹), so that figure is the real part."]}, "run_times": ["melt and quenches on learned NEPs in LAMMPS, and an anneal on PET-MAD-S 1.6, 6 runs (99 to 101 atoms): 5,233 to 6,808 s each on 4 vCPUs (AMD EPYC).", "r²SCAN+rVV10 relaxation in VASP, 5 runs (99 to 101 atoms): 308 to 487 s each on 16 vCPUs (AMD EPYC, Intel Xeon).", "r²SCAN response to a field in VASP, 3 runs (99 to 101 atoms): 221 to 394 s each on 16 vCPUs (Intel Xeon).", "r²SCAN+rVV10 force constants in VASP, with no result: 203 s on 16 vCPUs (Intel Xeon).", "r²SCAN+rVV10 elastic constants in VASP, with no result: 371 s on 16 vCPUs (AMD EPYC).", "HSE06 levels in VASP, 4 runs (99 to 101 atoms): 41 to 62 s each on 16 vCPUs (AMD EPYC, Intel Xeon).", "r²SCAN optical spectrum in VASP, 4 runs (99 to 101 atoms): 124 to 249 s each on 16 vCPUs (AMD EPYC, Intel Xeon).", "r²SCAN+rVV10 force constants in VASP, 2 runs (99 to 101 atoms): 331 to 508 s each on 16 vCPUs (AMD EPYC).", "r²SCAN+rVV10 elastic constants in VASP, 4 runs (99 to 101 atoms): 571 to 2,529 s each on 16 vCPUs (AMD EPYC, Intel Xeon).", "r²SCAN response to a field in VASP, with no result: 2,083 s on 16 vCPUs (AMD EPYC)."]}